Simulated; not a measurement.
{"formula": "Sr2AgGa4Al3", "space_group": "P-4m2", "property": "optical response and colour of a metal", "method": {"name": "r²SCAN", "program": "dft", "known_error": "In our tests on 21 metals, its reflectance near 633 nm missed the measured one by 4 percentage points in the median, but by 19 to 28 in copper, TiN and AuAl₂, and in an earlier test by 38 in VN."}, "notes": ["The spectrum is that of independent particles, without local fields or spin–orbit coupling. The free electrons' damping isn't calculated, but taken as 0.1 eV. The transitions between bands are smeared by 0.1 eV, and their lifetimes, which would smooth peaks and dips, are left out.", "A reflectance is a flat surface's at normal incidence, and the colour is that of its mirror reflection in daylight. They and ε are means over polarisations. The film is free-standing and has that mean ε, and the sunlight is AM1.5G. The sphere is far smaller than the wavelength, and a value for a range is a mean over photon energy. The dip is the lowest clear local minimum from 390 to 750 nm, and its place is only rough.", "The lowest plasmon is taken as the first energy at which ε₁ rises through zero with an ε₂ under 2, or under 5 if that zero is sharp. The strongest peak of energy loss can lie far higher. Over 8 eV ε₁ often grazes zero, so the plasmon can be many eV wide, and another zero could have counted. Its energy hasn't been tested against measurement."], "structure": {"cell": {"a": 4.411, "c": 10.971}, "sites": [["Sr", "2g", 0, 0.5, 0.2521], ["Ag", "1a", 0, 0, 0], ["Ga", "1c", 0.5, 0.5, 0.5], ["Ga", "1d", 0, 0, 0.5], ["Ga", "2g", 0, 0.5, 0.8652], ["Al", "1b", 0.5, 0.5, 0], ["Al", "2g", 0, 0.5, 0.6314]], "relaxed_in": "r²SCAN", "starting_structure": "a calculated one from the Alexandria database"}, "values": {"unscreened_plasma_energy_of_free_electrons_eV": 4.65, "least_unscreened_plasma_energy_over_polarisations_eV": 3.3, "polarisation_of_plasmon_and_onset": "across c", "lowest_plasmon_eV": 12.78, "interband_onset_eV": null, "reflectance_percent": {"450 nm": 58, "550 nm": 54, "633 nm": 51, "650 nm": 51}, "permittivity_at_633_nm": {"ε1": 2.3, "ε2": 19}, "dip_in_reflectance": {"wavelength_nm": 620, "reflectance_percent": 50}, "interband_ε2": {"0.5 eV": 41, "0.75 eV": 24, "1 eV": 28, "1.25 eV": 19, "1.5 eV": 23, "2 eV": 19, "3 eV": 18, "5 eV": 4.7}, "colour_CIELAB": {"L*": 79, "a*": -3, "b*": -4, "C*": 5}, "sunlight_absorbed_by_an_opaque_piece_percent": 40, "daylight_through_a_10_nm_film_percent": 19, "width_of_hyperbolic_range_eV": 0.0, "absorption_of_a_small_sphere_in_water_um2_per_um3": {"400 to 700 nm": 12, "700 to 1350 nm": 5.9}, "mean_interband_ε2_from_800_to_2500_nm": 25}, "ground_state": {"method": "r²SCAN", "program": "dft", "energy_above_hull_meV_per_atom": 31, "magnetic_order": "none"}, "notes_on_the_results": {"notes": ["The free electrons' plasma energy is 4.65 eV (5.2 across c and 3.3 along c). The plasmon is given for light polarised across c, where the crystal conducts best. That polarisation's ε₁ first rises through zero at 1.89 eV, but with an ε₂ of 17 that is too damped to count as a plasmon. The lowest zero that is sharp, or has little loss, is the plasmon at 12.78 eV.", "Up to 8 eV, the mean ε₂ of the transitions between bands has a local peak of 26 at 2.4 eV. For light polarised across c, the ε₂ of the transitions between bands is already over 1 at 0.3 eV, the lowest energy that is looked at, so no onset is given. A clear window, in which it stays under 1 just above the plasmon, is looked for only where the plasmon lies under 5 eV.", "At 633 nm, depending on the polarisation, it reflects 49% across c and 54% along c, a contrast of 5 points.", "The absorption of a small sphere of it in water has no strong, clear peak between 0.5 and 5 eV, but rises to 104 μm² per μm³ by 5 eV. The sphere's plasmon needs ε₁ near −3.5 and a small ε₂.", "From 1.26 eV to 1.88 eV, ε₁ is negative for one polarisation and positive for another, and that is the widest of several such stretches. But to count as hyperbolic it has to be larger in size than ε₂ in both, and no such range is 0.05 eV wide. Within that stretch it comes nearest at 1.68 eV, where ε is −5.5 + 21i across c and 7.5 + 24i along c."]}, "run_times": {"this_property": ["r²SCAN single point with independent-particle optics (10 atoms, 294 k-points, 147-point k-mesh for the optics, 122 bands, k·p interpolation between the k-points): 62 s on 4 vCPUs (AMD EPYC)."]}}